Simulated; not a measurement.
{"formula": "Cs3RuBr7", "space_group": "P4/mbm", "property": "relaxed structure and formation energy", "method": {"name": "r²SCAN+rVV10", "program": "dft"}, "notes": ["A learned potential took the relaxation's first steps, and DFT finished it. No distortion of lower symmetry was looked for, except any that an order of spins or orbitals brings, so the crystal may be unstable against one.", "The hull is built from a list of measured and predicted phases of these elements, in the same method. Most of those were relaxed by a learned potential and then loosely by DFT, which in a few left the potential's cell as it was.", "In our tests the cohesive energies of 22 transition metals missed by 0.4 eV per atom on average, and a compound carries its elements' errors in proportion.", "A label such as Cs1 counts that element's sites, in the structure's order.", "The formation energy is relative to bcc Cs, hcp Ru and solid Br₂.", "Our list of phases has no other structure of this formula, so none was compared.", "Its gap is called direct or indirect in the zone of the magnetic cell, which is twice as large as the crystal's primitive cell and folds its bands.", "Without a U, the gap in r²SCAN+rVV10 of a compound with moments on an open d shell can be several times too narrow.", "The calculation leaves out spin–orbit coupling, which is strong on Ru, and can change or remove the moments, and with them the order and any gap.", "r²SCAN+rVV10 can choose the wrong magnetic order, or give one to a crystal that really has none."], "structure": {"cell": {"a": 10.381, "c": 7.41}, "sites": [["Cs", "2a", 0, 0, 0], ["Cs", "4h", 0.1765, 0.6765, 0.5], ["Ru", "2d", 0, 0.5, 0], ["Br", "2b", 0, 0, 0.5], ["Br", "4g", 0.1702, 0.6702, 0], ["Br", "8k", 0.3807, 0.8807, 0.2372]], "relaxed_in": "r²SCAN+rVV10", "before_relaxation": {"source": "a calculated one from the Alexandria database", "space_group": "P4/mbm", "cell": {"a": 10.692, "c": 7.61}, "sites": [["Cs", "2a", 0, 0, 0], ["Cs", "4h", 0.1762, 0.6762, 0.5], ["Ru", "2d", 0, 0.5, 0], ["Br", "2b", 0, 0, 0.5], ["Br", "4g", 0.1664, 0.6664, 0], ["Br", "8k", 0.3831, 0.8831, 0.2335]]}}, "values": {"formation_energy_eV_per_atom": -1.324, "energy_above_hull_meV_per_atom": 47, "cohesive_energy_eV_per_atom": 3.09, "band_gap_eV": 0.38, "gap_is_direct": true, "least_direct_gap_eV": 0.38, "density_g_per_cm3": 4.4, "volume_Å3_per_atom": 36.3, "magnetic_order": "antiferromagnetic", "kind_of_order_is_decided_in_this_method": true, "net_moment_μB_per_formula_unit": 0.0, "dimensions_of_bonding": 3, "is_polar": false, "nearest_neighbours_Å": {"Ru–Br": 2.48, "Cs–Br": 3.57}, "neighbours": {"Cs1": "6 Br (2 at 3.71 and 4 at 3.85 Å) [CsBr₆ octahedron; 8 more Br at 4.50 Å]", "Cs2": "10 Br at 3.57 to 3.83 Å", "Ru": "6 Br (4 at 2.48 and 2 at 2.50 Å) [RuBr₆ octahedron]", "Br1": "6 Cs (2 at 3.71 and 4 at 3.83 Å)", "Br2": "1 Ru at 2.50 Å and 4 Cs (2 at 3.71 and 2 at 3.85 Å)", "Br3": "1 Ru at 2.48 Å and 3 Cs (1 at 3.57 and 2 at 3.68 Å)"}, "lowest_mixture_of_other_formulas": [{"formula": "Cs2RuBr6", "space_group": "Fm-3m", "share_of_atoms": 0.818, "formation_energy_eV_per_atom": -1.218, "structure_is_from": "Alexandria"}, {"formula": "CsBr", "space_group": "Pm-3m", "share_of_atoms": 0.182, "formation_energy_eV_per_atom": -2.06, "structure_is_from": "the Materials Project"}], "energy_above_that_mixture_meV_per_atom": 47}, "notes_on_the_results": {"on_the_method": {"known_error": "On compounds with a large volume per atom in our tests, it missed measured formation enthalpies by 0.06 eV per atom and volumes by 1.7% on average. Its competing phases and elements may have used any of our builds. Put on one zero, their energies agreed within 0.13 meV per atom in nine of ten, but about one magnetic run in fifty ended in another state."}}, "run_times": {"relaxation_and_ground_state": ["The learned potential PET-MAD, first guess at the structure, which DFT may not use (22 atoms): 14 s on 4 vCPUs (AMD EPYC).", "r²SCAN+rVV10 single point, 7 runs (spin-polarised): from 7 s (22 atoms, 16 k-points, light settings) to 39 s (22 atoms, 64 k-points) on 16 vCPUs, summing to 2.3 min.", "r²SCAN+rVV10 single point, 2 runs (22 atoms, 16 k-points, light settings): 26 s and 43 s (spin-polarised) on 4 vCPUs (Intel Xeon).", "r²SCAN+rVV10 relaxation, 4 runs (spin-polarised): from 23 s (22 atoms, 72 k-points, 2 steps) to 45 s (22 atoms, 24 k-points, 5 steps) on 16 vCPUs (Intel Xeon), summing to 2.2 min.", "r²SCAN+rVV10 single point with band energies, 2 runs (44 atoms, 36 k-points, spin-polarised): 35 s (bands at 7 k-points) and 1.8 min (bands at 26 k-points) on 16 vCPUs (Intel Xeon).", "Together these used 1.9 vCPU-hours."]}}